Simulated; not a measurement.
{"formula": "SrGeSe2", "space_group": "Pmc2_1", "property": "Bader charges", "method": {"name": "r²SCAN+rVV10, with Bader's analysis of the density", "program": "our DFT code", "known_error": "In our tests on over 100 crystals, our DFT code's and VASP's mean charges of an element differed by 0.01 e in the median, and by about 0.3 e at most, in perchlorates, where our DFT code's match a calculation with all the electrons."}, "notes": ["Sites are numbered by element in the order of the structure's list, and are given only where an element's atoms differ by 0.05 e or more.", "A Bader charge is not an oxidation state: in a salt it's usually smaller, and in an alloy it also counts how the atoms share the space.", "Our own script averages the atoms' charges, and gives any maximum of the density on a bond between two like atoms of a non-metal or metalloid to those atoms."], "caution": "The crystal's structure or ground state is in some doubt; see the notes after the results.", "structure": {"cell": {"a": 4.204, "b": 4.282, "c": 11.469}, "sites": [["Sr", "2a", 0, 0.2165, 0], ["Ge", "2b", 0.5, 0.3665, 0.2294], ["Se", "2a", 0, 0.2639, 0.718], ["Se", "2b", 0.5, 0.2851, 0.4377]], "relaxed_in": "r²SCAN+rVV10", "starting_structure": "a calculated one from the Open Quantum Materials Database"}, "values": {"mean_charges_e": {"Sr": 1.49, "Ge": 0.55, "Se": -1.02}, "charges_of_unlike_sites_e": {"Se1": -0.93, "Se2": -1.12}, "mean_basin_volumes_Å3": {"Sr": 18.4, "Ge": 21.1, "Se": 31.9}}, "ground_state": {"method": "r²SCAN+rVV10", "program": "our DFT code", "energy_above_hull_meV_per_atom": 42, "magnetic_order": "none"}, "notes_on_the_results": {"notes": ["The remaining notes are on the crystal's structure and ground state.", "At its size, the gap in r²SCAN+rVV10 is typically 20 to 40% too narrow, by our tests, and can be under half the real one."]}, "run_times": {"this_property": ["Our DFT code, r²SCAN+rVV10 single point with Bader charges (8 atoms, 196 k-points): 66 s on 4 vCPUs (Intel Xeon)."]}}